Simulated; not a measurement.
{"formula": "Tl4As2O7", "space_group": "P-3m1", "property": "Bader charges", "method": {"name": "r²SCAN, with Bader's analysis of the density", "program": "our DFT code", "known_error": "In our tests on over 100 crystals, our DFT code's and VASP's mean charges of an element differed by 0.01 e in the median, and by about 0.3 e at most, in perchlorates, where our DFT code's match a calculation with all the electrons."}, "notes": ["Sites are numbered by element in the order of the structure's list, and are given only where an element's atoms differ by 0.05 e or more.", "A Bader charge is not an oxidation state: in a salt it's usually smaller, and in an alloy it also counts how the atoms share the space.", "Our own script averages the atoms' charges, and gives any maximum of the density on a bond between two like atoms of a non-metal or metalloid to those atoms.", "The values leave out spin–orbit coupling.", "The remaining notes are on the crystal's structure and ground state.", "The gap in r²SCAN is typically 20 to 30% too narrow, by our tests.", "With spin–orbit coupling a gap in r²SCAN is usually too narrow, so it needn't be nearer the real one than the gap without."], "structure": {"cell": {"a": 5.958, "c": 7.637}, "sites": [["Tl", "2d", "1/3", "2/3", 0.0697], ["Tl", "2d", "1/3", "2/3", 0.5799], ["As", "2c", 0, 0, 0.2319], ["O", "1a", 0, 0, 0], ["O", "6i", 0.1564, 0.8436, 0.29]], "relaxed_in": "r²SCAN", "starting_structure": "a calculated one, made by putting other elements into a structure from the Materials Project or the Crystallography Open Database and relaxing it with the learned potential PET-OMat"}, "values": {"mean_charges_e": {"Tl": 0.77, "As": 2.79, "O": -1.24}, "charges_of_unlike_sites_e": {"Tl1": 0.73, "Tl2": 0.81, "O1": -1.33, "O2": -1.22}, "mean_basin_volumes_Å3": {"Tl": 27.6, "As": 8.1, "O": 15.5}}, "ground_state": {"method": "r²SCAN", "program": "our DFT code", "energy_above_hull_meV_per_atom": 16, "magnetic_order": "none"}, "run_times": {"this_property": ["Our DFT code, r²SCAN single point with Bader charges (13 atoms, 240 k-points): 28 s on 4 vCPUs (Intel Xeon)."]}}